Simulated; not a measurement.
{"formula": "MgHgO2", "space_group": "R-3m", "property": "phonon spectrum", "method": {"name": "harmonic phonons by finite displacements in r²SCAN", "program": "The DFT code for the forces and phonopy 4.13 for the interpolation, with our own scripts for the force constants and sums", "known_error": "In our tests of r²SCAN on insulators without moments, the highest optical frequency at Γ, without any longitudinal shift, was typically 1.3% from the measured one (91 crystals) and the entropy at 298 K 1.2% (62), with nine in ten within about 6 and 4%, but one soft polar mode was 30% too low."}, "notes": ["The force constants are from frozen waves at 8 distinct wavevectors, on a superlattice that is at least 12 Å across.", "The LO–TO splitting is from Born charges and ε∞ found by perturbation theory with r²SCAN.", "The optical frequencies at Γ are without the shift of the longitudinal modes.", "The sums over the modes are given whether or not the crystal survives to each temperature, and leave out anharmonicity and thermal expansion.", "An instability between the calculated wavevectors could be missed, as could a weak one to a uniform strain.", "The Debye temperature is that of a Debye spectrum with the same mean frequency, and can lie far from the usual one, which rests on the sound waves.", "The dispersion's lines are in the reciprocal axes of the conventional cell, and run from Γ up to the wave that doubles the primitive cell. A point with * is interpolated, which is least sure for the lowest branches, and can make a real mode imaginary. At ζ = 0 the longitudinal modes have their shift for that direction.", "Wavevectors q are in the reciprocal axes of the conventional cell.", "The values leave out spin–orbit coupling.", "The remaining notes are on the crystal's structure and ground state.", "The gap in r²SCAN is typically 20 to 30% too narrow, by our tests.", "With spin–orbit coupling a gap in r²SCAN is usually too narrow, so it needn't be nearer the real one than the gap without."], "caution": "Some of these results are doubtful; see the notes after them.", "values": {"has_imaginary_modes": null, "highest_frequency_cm-1": 754, "optical_frequencies_at_gamma_cm-1": [135, 135, 265, 265, 365, 373, 373, 611, 682], "highest_longitudinal_frequency_at_gamma_cm-1": 744, "frequencies_at_zone_boundary_cm-1": {"q = (0, 0, 3/2)": [22, 22, 60, 60, 142, 312, 312, 351, 351, 364, 677, 754], "q = (1/2, 0, 1/2)": [66, 94, 107, 212, 272, 321, 364, 370, 413, 430, 642, 645], "q = (0, 1/2, 1)": [71, 91, 110, 228, 269, 275, 379, 389, 403, 412, 617, 683]}, "dispersion_cm-1": {"(ζ, 0, 0)": {"ζ = 0": [0, 0, 0, 135, 135, 265, 265, 365, 373, 480, 611, 682], "ζ = 3/8*": [63, 75, 97, 207, 286, 293, 342, 374, 379, 462, 636, 652], "ζ = 3/4": [61, 82, 113, 150, 243, 315, 320, 354, 356, 438, 623, 713], "ζ = 9/8*": [51, 60, 106, 116, 138, 294, 324, 359, 365, 392, 649, 735], "ζ = 3/2": [71, 91, 110, 228, 269, 275, 379, 389, 403, 412, 617, 683]}, "(ζ, ζ, 0)": {"ζ = 0": [0, 0, 0, 135, 135, 265, 265, 365, 373, 480, 611, 682], "ζ = 1/6*": [53, 61, 86, 206, 272, 302, 304, 336, 389, 474, 629, 661], "ζ = 1/4": [75, 84, 96, 270, 277, 326, 352, 353, 395, 441, 642, 643], "ζ = 1/3*": [86, 91, 100, 267, 322, 337, 351, 374, 393, 407, 627, 660], "ζ = 1/2": [71, 91, 110, 228, 269, 275, 379, 389, 403, 412, 617, 683]}, "(0, 0, ζ)": {"ζ = 0": [0, 0, 0, 135, 135, 265, 265, 373, 373, 399, 682, 744], "ζ = 3/8*": [6, 6, 51, 124, 124, 273, 273, 371, 371, 394, 681, 745], "ζ = 3/4*": [12, 12, 96, 99, 99, 289, 289, 364, 364, 383, 679, 749], "ζ = 9/8*": [18, 18, 73, 73, 129, 305, 305, 355, 355, 370, 678, 753], "ζ = 3/2": [22, 22, 60, 60, 142, 312, 312, 351, 351, 364, 677, 754]}}, "density_of_states": {"bin_width_cm-1": 40, "percent_of_modes": [1, 11, 14, 2, 2, 4, 7, 11, 10, 14, 6, 3, 0, 0, 0, 8, 5, 3, 1]}, "mean_frequency_cm-1": 320, "mean_frequency_by_element_cm-1": {"Mg": 308, "Hg": 106, "O": 434}, "debye_temperature_of_the_mean_frequency_K": 615, "widest_gap_cm-1": 130, "branch_groups": [{"branches": 10, "range_cm-1": [0, 481], "kinetic_energy_percent": {"O": 41, "Mg": 30, "Hg": 29}}, {"branches": 2, "range_cm-1": [611, 754], "kinetic_energy_percent": {"O": 94}}], "zero_point_energy_meV_per_atom": 59.6, "vibrational_free_energy_meV_per_atom": {"50 K": 59, "100 K": 57, "200 K": 45, "298 K": 25, "600 K": -73, "1000 K": -259}, "vibrational_entropy_J_per_K_mol_atoms": {"50 K": 2.6, "100 K": 7.0, "200 K": 15.7, "298 K": 23.0, "600 K": 38.3, "1000 K": 50.5}, "isochoric_heat_capacity_J_per_K_mol_atoms": {"50 K": 4.4, "100 K": 9.0, "200 K": 16.2, "298 K": 19.9, "600 K": 23.4, "1000 K": 24.4}, "isochoric_specific_heat_at_298_K_J_per_g_K": 0.309, "mean_on_site_force_constant_N_per_m": {"Mg": 146, "Hg": 270, "O": 204}, "rms_displacement_along_one_axis_at_298_K_Å": null, "rms_displacement_along_one_axis_at_0_K_Å": null, "rms_displacement_by_axis_at_298_K_Å": null}, "structure": {"cell": {"a": 3.199, "c": 18.042}, "sites": [["Mg", "3a", 0, 0, 0], ["Hg", "3b", 0, 0, 0.5], ["O", "6c", 0, 0, 0.3905]], "relaxed_in": "r²SCAN", "starting_structure": "a calculated one, made by putting other elements into a structure from the Materials Project or the Crystallography Open Database and relaxing it with the learned potential PET-OMat"}, "ground_state": {"method": "r²SCAN", "program": "dft", "energy_above_hull_meV_per_atom": 0, "magnetic_order": "none"}, "notes_on_the_results": {"notes": ["The zone's boundary is listed only where a wave doubles the cell. The softest mode there has 57% of its kinetic energy on O and 43% on Mg, and moves the atoms mostly perpendicular to c.", "A mode at Γ or on the zone's boundary is too soft, beside the calculation's noise, to be sure of its frequency or that it's real, so the displacements are unsettled and may be far off, and the sums at 50 to 200 K are less sure than the rest."]}, "run_times": {"this_property": ["r²SCAN single point, 19 runs: from 6 s (4 atoms, 512 k-points) to 24 s (8 atoms, 256 k-points) on 4 vCPUs (AMD EPYC), summing to 5.4 min.", "r²SCAN single point, 15 runs (16 atoms, 128 k-points): 9 to 17 s each on 16 vCPUs, summing to 3.0 min.", "r²SCAN DFPT permittivity and Born charges with their ground state (4 atoms, 338 k-points, further k-points of its own for the field's response): 3 s on one H100 GPU.", "phonopy, phonon spectrum and thermal properties from given force constants (4 atoms): 2 s on 4 vCPUs (Intel Xeon).", "phonopy, phonon density of states from given force constants (4 atoms): 2 s on 4 vCPUs (Intel Xeon).", "phonopy, phonon dispersion from given force constants (4 atoms): 2 s on 4 vCPUs (Intel Xeon).", "Together these used 70 vCPU-minutes and 3 s of an H100."]}}